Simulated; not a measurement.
{"formula": "Ba4Ge3S9Cl2", "space_group": "P6_3", "property": "the gap and the moments in a hybrid functional", "method": {"name": "a hybrid functional, starting from the crystal as relaxed in r²SCAN+rVV10", "program": "dft", "settings": {"hybrid": "r2SCANh"}, "run_in": "r²SCANh", "as_run": ["The DFT code calculated the crystal as relaxed in r²SCAN+rVV10, with no atom moved, in r²SCANh, which has 10% exact exchange at every range, with the rest of exchange and correlation from r²SCAN."], "in_general": "Bands and any moments are made self-consistent in the hybrid from the ground state's magnetic order, with atoms held and without spin–orbit coupling. The less a crystal screens, the more exact exchange it needs. In our tests against 125 nonmagnetic solids' measured gaps, HSE06 was mostly nearer where PBE0 gave under 5 eV, which averaged 0.5 too wide. PBE0 was nearer above. Beyond 6.5 eV both fell short. The DFT code gives the levels and the moments, and our own scripts find the band edges among them."}, "notes": ["The DFT code calculated the crystal as relaxed in r²SCAN+rVV10, with no atom moved, in r²SCANh, which has 10% exact exchange at every range, with the rest of exchange and correlation from r²SCAN."], "structure": {"cell": {"a": 9.787, "c": 12.058}, "sites": [["Ba", "2b", "1/3", "2/3", 0], ["Ba", "6c", 0.076, 0.3294, 0.6836], ["Ge", "6c", 0.1154, 0.4459, 0.3524], ["S", "6c", 0.0707, 0.7535, 0.9393], ["S", "6c", 0.0863, 0.4241, 0.1738], ["S", "6c", 0.1147, 0.6635, 0.4164], ["Cl", "2a", 0, 0, 0.2196], ["Cl", "2b", "1/3", "2/3", 0.7411]], "relaxed_in": "r²SCAN+rVV10", "starting_structure": "a measured one from the Crystallography Open Database"}, "values": {"band_gap_by_r²SCANh_in_eV": 3.73}, "notes_on_the_results": {"notes": ["Band gap (r²SCANh): 3.73 eV, indirect, from M to Γ. The least direct gap is 3.78 eV, at Γ. r²SCAN+rVV10's own gap is 3.05 eV, and its least direct gap is 3.10 eV."]}, "run_times": {"this_calculation": ["r²SCANh single point with band energies (36 atoms, 2×2×2 k-mesh, bands at 2 k-points): 50 s on 32 vCPUs (AMD EPYC)."]}}